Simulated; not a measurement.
{"formula": "TiCoRhGa", "space_group": "F-43m", "property": "orbital make-up of the electronic states", "method": {"name": "r²SCAN, with Löwdin's projections of the states", "program": "our DFT code", "known_error": "In our tests on 61 crystals, our DFT code and VASP agreed within 0.05 eV on a centre and 1 point on a share nine times in ten, but another choice of orbitals often changes a share by 10 to 60% of itself, and typically moves a centre by 0.1 eV, or by 0.3 for an early metal's d and 0.7 for a metal's p."}, "notes": ["Our DFT code projects the states on free atoms' orbitals, made orthogonal by Löwdin's method, and our own script averages over energy, so counts and shares are approximate.", "A shell's centre is the mean energy of the middle 80% of its filled states, over all its element's atoms, and its marks are the means around their 10% and 90% points. Its count includes its share of the bonds, so a formally empty shell has one too.", "Energies are from the Fermi level, and states are counted down to −12 eV, or −17 for Ti 3d, Ga 4s and Ga 4p. A shell may have gaps between its marks, so its centre is a mean and needn't be a level. Weight in a distant band can pull a mark far out, and the centre too.", "Densities of states are of both spins, and are converged to about 5%, except beside narrow peaks and in dips. Those at the Fermi level are averaged over about 0.1 eV, so beside a steep edge they take in its tail.", "The rest of the states lies in shells that aren't named, such as most elements' outer s, or in no orbital, as between the atoms. Most metals' empty p shells aren't projected on, so their neighbours' counts and shares take in part of that weight.", "The remaining notes are on the crystal's structure and ground state.", "r²SCAN puts the magnetic metals Cr, Fe and Co too low in energy beside many of their compounds, so one that has been made can seem unstable, most of all where that element is among its competing phases.", "r²SCAN can give a metal moments that are too large, or that the real one lacks, and can choose the wrong order."], "structure": {"cell": {"a": 5.972}, "sites": [["Ti", "4a", 0, 0, 0], ["Co", "4c", 0.25, 0.25, 0.25], ["Rh", "4d", 0.75, 0.75, 0.75], ["Ga", "4b", 0.5, 0.5, 0.5]], "relaxed_in": "r²SCAN", "starting_structure": "a calculated one from the Open Quantum Materials Database"}, "values": {"filled_shells": {"Ti 3d": {"electrons_per_atom": 2.8, "centre_eV": -2.6, "lower_mark_eV": -5.3, "upper_mark_eV": -0.7}, "Co 3d": {"electrons_per_atom": 7.8, "centre_eV": -2.32, "lower_mark_eV": -4.1, "upper_mark_eV": -1.1}, "Rh 4d": {"electrons_per_atom": 8.3, "centre_eV": -3.36, "lower_mark_eV": -5.1, "upper_mark_eV": -1.7}, "Ga 4s": {"electrons_per_atom": 1.2, "centre_eV": -7.71, "lower_mark_eV": -9.1, "upper_mark_eV": -2.9}, "Ga 4p": {"electrons_per_atom": 2.6, "centre_eV": -3.71, "lower_mark_eV": -5.9, "upper_mark_eV": -1.0}}, "states_at_the_fermi_level_per_eV_per_atom": 0.31, "mean_states_per_eV_per_atom_in_ranges_from_the_fermi_level": {"−1.5 to 0 eV": 0.65, "−0.3 to 0 eV": 0.3, "0 to 0.3 eV": 0.35, "0 to 1.5 eV": 0.7}, "shares_at_the_fermi_level_percent": {"Ti 3d": 34, "Rh 4d": 21, "Co 3d": 20, "Ga 4p": 16, "Ga 4s": 1, "the rest": 8}, "states_at_the_fermi_level_per_eV_per_atom_of_its_element": {"Ti 3d": 0.43, "Co 3d": 0.25, "Rh 4d": 0.26, "Ga 4s": 0.015, "Ga 4p": 0.2}}, "ground_state": {"method": "r²SCAN", "program": "our DFT code", "energy_above_hull_meV_per_atom": 10, "magnetic_order": "antiferromagnetic"}, "notes_on_the_results": {"notes": ["Within 1.5 eV of the Fermi level the density of states, per eV and atom and averaged over about 0.1 eV, is highest (1.51) at the lower end of that range. Within 1.5 eV of the Fermi level it is lowest (0.24) at +0.70 eV."]}, "run_times": {"this_property": ["Our DFT code, r²SCAN single point with density of states (8 atoms, 486 k-points, 2,816-point k-mesh for the density of states, spin-polarised): 81 s on 16 vCPUs (AMD EPYC)."]}}